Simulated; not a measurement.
{"formula": "AuInTe2", "space_group": "I-42m", "property": "Seebeck coefficient against doping and temperature", "of": {"carriers": "electrons"}, "method": {"name": "Boltzmann equation at a constant relaxation time, on r²SCAN's bands with spin–orbit coupling and without rVV10", "program": "The DFT code and BoltzTraP2 26.3.1", "known_error": "In our only tests with gaps over 1 eV in r²SCAN, on three oxides and TiCoSb, whose gaps reach 2.2 eV, it fell short of all 14 measured coefficients, typically by a third."}, "notes": ["BoltzTraP2 interpolated the bands from 298 k-points that symmetry leaves distinct, and misses further points near the edges by about 3 meV.", "Each mass is that of one parabolic band with as many electrons and the same conductivity or Seebeck coefficient.", "The values without an axis are for grains of all orientations side by side.", "While one sign of carrier conducts, the coefficient depends on how the relaxation time changes with energy, and not on its length. The second set of values has scattering in proportion to the density of states, which in doped crystals missed measurements by more, nearly always falling short, and sometimes had the wrong sign.", "Doping only moves the Fermi level in the static crystal's bands, which is crude at 10²¹ per cm³. Phonon drag and polarons are left out, and whether the crystal can be so doped or so heated isn't calculated.", "The remaining notes are on the crystal's structure and ground state.", "The gap in r²SCAN+rVV10 is typically 20 to 30% too narrow, by our tests."], "values": {"net_doping_per_cm3": [1e+18, 1e+19, 1e+20, 1e+21], "seebeck_coefficient_microvolt_per_K": {"300 K": [-343, -161, -79, -28], "600 K": [-465, -277, -146, -55], "900 K": [-558, -365, -202, -80]}, "seebeck_coefficient_with_scattering_by_density_of_states_microvolt_per_K": {"300 K": [-291, -111, 1, 15], "600 K": [-375, -183, -37, 13], "900 K": [-440, -245, -80, 4]}, "seebeck_coefficient_by_axis_microvolt_per_K": {"a": {"300 K": [-349, -164, -78, -31], "600 K": [-468, -279, -146, -61], "900 K": [-560, -367, -204, -86]}, "c": {"300 K": [-331, -153, -82, -22], "600 K": [-459, -273, -147, -41], "900 K": [-552, -360, -197, -62]}}, "conductivity_over_relaxation_time_1e18_per_ohm_m_s": {"300 K": [0.083, 0.82, 6.8, 48], "600 K": [0.075, 0.74, 6.5, 44], "900 K": [0.066, 0.65, 5.9, 40]}, "conductivity_over_relaxation_time_by_axis_1e18_per_ohm_m_s": {"a": {"300 K": [0.084, 0.86, 7.2, 51], "600 K": [0.079, 0.78, 6.9, 48], "900 K": [0.07, 0.69, 6.3, 44]}, "c": {"300 K": [0.079, 0.74, 5.9, 40], "600 K": [0.067, 0.65, 5.6, 36], "900 K": [0.057, 0.56, 5.1, 31]}}, "undoped_seebeck_coefficient_microvolt_per_K": {"900 K": -403}, "undoped_seebeck_coefficient_with_scattering_by_density_of_states_microvolt_per_K": {"900 K": -715}, "undoped_seebeck_coefficient_by_axis_microvolt_per_K": {"a": {"900 K": -380}, "c": {"900 K": -464}}, "undoped_conductivity_over_relaxation_time_1e18_per_ohm_m_s": {"900 K": 0.0025}, "undoped_conductivity_over_relaxation_time_by_axis_1e18_per_ohm_m_s": {"a": {"900 K": 0.0027}, "c": {"900 K": 0.0021}}, "undoped_carriers_of_each_sign_per_cm3": {"900 K": 2.9e+16}, "fermi_level_above_the_conduction_band_bottom_eV": {"300 K": [-0.04, 0.04, 0.2, 0.48], "600 K": [-0.14, -0.01, 0.17, 0.46], "900 K": [-0.28, -0.09, 0.12, 0.43]}, "conductivity_mass_in_electron_masses": {"300 K": [0.34, 0.34, 0.42, 0.59], "600 K": [0.37, 0.38, 0.43, 0.64], "900 K": [0.43, 0.43, 0.48, 0.71]}, "seebeck_mass_in_electron_masses": {"300 K": [0.31, 0.31, 0.59, 0.93], "600 K": [0.4, 0.42, 0.64, 0.94], "900 K": [0.55, 0.57, 0.7, 0.92]}, "highest_power_factor_over_relaxation_time_1e10_W_per_m_K2_s": {"300 K": 5.7, "600 K": 18, "900 K": 31}, "doping_at_that_power_factor_per_cm3": {"300 K": 3e+20, "600 K": 3e+20, "900 K": 4e+20}, "seebeck_coefficient_at_that_power_factor_microvolt_per_K": {"300 K": -60, "600 K": -98, "900 K": -128}, "with_a_coefficient_of_at_least_100_microvolt_per_K": {"highest_power_factor_over_relaxation_time_1e10_W_per_m_K2_s": {"300 K": 2.3, "600 K": 18}, "doping_at_that_power_factor_per_cm3": {"300 K": 3e+19, "600 K": 3e+20}, "seebeck_coefficient_at_that_power_factor_microvolt_per_K": {"300 K": -101, "600 K": -102}}, "gap_of_these_bands_eV": 1.35}, "structure": {"cell": {"a": 6.231, "c": 13.747}, "sites": [["Au", "4e", 0, 0, 0.1033], ["In", "4d", 0, 0.5, 0.25], ["Te", "8i", 0.2084, 0.2084, 0.3784]], "relaxed_in": "r²SCAN+rVV10", "starting_structure": "a calculated one from the Open Quantum Materials Database"}, "ground_state": {"method": "r²SCAN+rVV10", "program": "dft", "energy_above_hull_meV_per_atom": 8, "magnetic_order": "none"}, "notes_on_the_results": {"notes": ["The bands have a gap of 1.35 eV, against a gap of 1.42 eV without spin–orbit coupling.", "Within 0.3 eV of their bottom, the conduction bands have minima at Γ (one valley) and at the zone-boundary point k = (0.5, 0.5, 0) (2 valleys, 0.18 eV higher). Here k is in the reciprocal axes of the conventional cell. Valleys with a barrier of under 15 meV between them count as one.", "The undoped values hang on the gap, and the coefficient above all on the assumption that electrons and holes have the same relaxation time. At 900 K they hold only for a perfect crystal, since a real one's defects can outnumber so few carriers. At 300 and 600 K the gap is too wide for the sums to give them.", "The highest power factor is sought among the dopings of 10¹⁷ to 10²¹ per cm³ that give the coefficient the carriers' own sign, and leave the Fermi level within 0.5 eV of the gap. At 300 and 600 K its coefficient is under 100 μV/K in size, so the carriers' own conduction of heat would leave a poor thermoelectric."]}, "run_times": {"this_property": ["r²SCAN single point, 2 runs (8 atoms): 8 s (32 k-points) and 14 s (147 k-points) on 4 vCPUs (AMD EPYC).", "r²SCAN single point with band energies, 2 runs (8 atoms, 32 k-points): 12 s (bands at 10 k-points) and 18 s (bands at 40 k-points) on 4 vCPUs (AMD EPYC).", "r²SCAN+SOC single point with band energies, 4 runs (8 atoms, 32 k-points): from 20 s (bands at 20 k-points) to 62 s (bands at 110 k-points) on 16 vCPUs, summing to 2.5 min.", "BoltzTraP2, band interpolation and Boltzmann transport (8 atoms, 18 bands, 298 irreducible k-points): 9 s on 4 vCPUs (AMD EPYC).", "BoltzTraP2, band interpolation and search for valleys (8 atoms, 18 bands, 298 irreducible k-points): 7 s on 4 vCPUs (AMD EPYC).", "Together these used 44 vCPU-minutes."]}}